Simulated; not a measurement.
{"material": "YNi4B", "space_group": "P6/mmm (191)", "method": "Plane-wave PAW DFT in our DFT code, on a perfect, fully ordered crystal, which may really be disordered, or stable only at another pressure or temperature. The main method, r²SCAN, relaxed it at 0 K within its space group, and searched its primitive cell for a lower electronic or magnetic state. Its Fermi surface is in r²SCAN, PBEsol, LAK (the meta-GGA of Lebeda, Aschebrock and Kümmel), HSE06 and r²SCAN with spin–orbit coupling, all from that structure and any moments, with no further search. Spin–orbit coupling is left out unless it's named. The interpolated bands were cut into sheets at a row of energies, for a thermal mean at 295 K, and Chambers's formula was summed over the electrons' semiclassical orbits on them, without magnetic breakdown. Except in any section on phonons, the scattering isn't calculated. Every state is assumed to have either the same mean free path λ or the same relaxation time, whose size then cancels from the weak-field Hall coefficient. In r²SCAN, PBEsol, LAK and r²SCAN with spin–orbit coupling the sheets are the program's coarser ones, since the run with the usual ones failed. The Hall tensors for assumed scattering in r²SCAN, PBEsol, LAK and r²SCAN with spin–orbit coupling, at 295 K, and any bands' parts of them, come instead from further runs, in which our own code summed the weak-field limit of Chambers's formula over the sheets' triangles, with no orbits. Those sheets were cut at the usual accuracy.", "definitions": "The Hall tensor R is that of E = (R B) × J, and is negative for electrons. Its mean is a third of its trace. The Hall density is 1/|eR|, from that mean, and counts the carriers only for a single round pocket. ρλ is the resistivity times an equal path, and its mean is that of the mean conductivity. The Hall mobility is the size of the mean R over the mean resistivity, so in an anisotropic metal it mixes directions. It's left out where the anisotropy is extreme, or puts it above the mobility for every choice of axes. The ballistic conductance is per area of the named plane. x lies along a, y in the plane of a and b, and z at right angles to both.", "tests": "Our tests, as shares of a Hall tensor's largest component (or of 0.5e-10 m³/C, if that is more), for assumed scattering: in the main method, finer meshes and sheets moved about 4,000 metals' tensors at 0 K by a median 0.3%, about one in 100 by over 10%, and the worst by 56%. Our own sum over the triangles stands in for the orbits where the usual sheets failed, where ρλ differs over tenfold between directions, or where the tensors at 0 and 295 K lie very far apart. In PBEsol, VASP with BoltzTraP2 repeated 131 cells of up to 8 atoms within a median 2.5% for equal paths and 5% for equal times, though a tenth were over about 20% off, and the worst 73%. The finer settings moved the mean transverse magnetoresistance at 100 T nm by a median 0.3% of itself and up to 20%, where it's over 0.001%. HSE06's k-mesh is twice as coarse as the others', and neither it nor the phonons' meshes were tested.", "lab_check": "Our Hall coefficients missed their lab check, which was fixed beforehand for equal paths. In 15 nonmagnetic compounds at room temperature, two of them silicides and none an aluminide, the main method's differed from the measured ones by a median 59%, with one sign wrong, and 5 of 14 elements' signs were wrong too. For equal times the compounds' differed by 57%, with no sign wrong. With the phonons' own scattering they differed by 39%, with no sign wrong, in the 14 that gave a value. Most of the measurements are of films or were read off figures, and three doubtful ones were left out. Other studies of three of our worst misses, which we looked for only afterwards, differ from those used by up to tenfold and lie nearer to ours, so these figures may overstate our errors up to twofold.", "series": ["Crystals in P6/mmm with 2 B, 2+6 Ni and 1+1 X in the primitive cell: Hall coefficients"], "doubts": ["Some of these results are doubtful; see the notes after them."], "with_the_phonons'_scattering": "Its phonons weren't calculated, so its stability is unchecked too.", "Hall_coefficient_at_295_K_for_assumed_scattering_1e-10_m3_C": {"r²SCAN": {"equal_mean_free_paths": {"field along a": 0.81, "field along c": -0.434, "mean": 0.395}, "equal_relaxation_times": {"field along a": 2.29, "field along c": 2.64, "mean": 2.41}}, "PBEsol": {"equal_mean_free_paths": {"field along a": 0.645, "field along c": 0.336, "mean": 0.542}, "equal_relaxation_times": {"field along a": 2.12, "field along c": 2.83, "mean": 2.36}}, "LAK": {"equal_mean_free_paths": {"field along a": 0.779, "field along c": -0.959, "mean": 0.199}, "equal_relaxation_times": {"field along a": 2.15, "field along c": 2.18, "mean": 2.16}}, "HSE06": {"equal_mean_free_paths": {"field along a": 1.98, "field along c": 1.38, "mean": 1.78}, "equal_relaxation_times": {"field along a": 2.87, "field along c": 3.85, "mean": 3.2}}, "r²SCAN with spin–orbit coupling": {"equal_mean_free_paths": {"field along a": 0.906, "field along c": -0.725, "mean": 0.362}, "equal_relaxation_times": {"field along a": 2.43, "field along c": 2.73, "mean": 2.53}}}, "its_mean_for_equal_paths": {"sign": "All 5 methods with a value have it positive, though they share that assumption.", "range_across_methods_1e-10_m3_C": 1.58, "as_percent_of_their_mean_size": 240.0}, "from_that_mean": {"r²SCAN": {"sign": "as of holes", "Hall_density_1e22_per_cm3": 15.8, "Hall_density_per_atom": 1.92, "Hall_mobility_for_each_nm_of_path_cm2_V_s": 0.249}, "PBEsol": {"sign": "as of holes", "Hall_density_1e22_per_cm3": 11.5, "Hall_density_per_atom": 1.4, "Hall_mobility_for_each_nm_of_path_cm2_V_s": 0.344}, "LAK": {"sign": "as of holes", "Hall_density_1e22_per_cm3": 31.3, "Hall_density_per_atom": 3.8, "Hall_mobility_for_each_nm_of_path_cm2_V_s": 0.126}, "HSE06": {"sign": "as of holes", "Hall_density_1e22_per_cm3": 3.5, "Hall_density_per_atom": 0.425, "Hall_mobility_for_each_nm_of_path_cm2_V_s": 1.03}, "r²SCAN with spin–orbit coupling": {"sign": "as of holes", "Hall_density_1e22_per_cm3": 17.2, "Hall_density_per_atom": 2.09, "Hall_mobility_for_each_nm_of_path_cm2_V_s": 0.227}}, "by_band_in_r²SCAN_for_equal_paths": {"about": "The bands near the Fermi level, upwards in energy, but for those with next to no part. Two that a screw axis sticks together on a face of the zone count as one.", "bands": [{"percent_of_the_conductivity": 4.0, "part_of_the_mean_Hall_coefficient_1e-10_m3_C": 1.2}, {"percent_of_the_conductivity": 46.8, "part_of_the_mean_Hall_coefficient_1e-10_m3_C": 1.91}, {"percent_of_the_conductivity": 44.3, "part_of_the_mean_Hall_coefficient_1e-10_m3_C": -0.442}, {"percent_of_the_conductivity": 4.8, "part_of_the_mean_Hall_coefficient_1e-10_m3_C": -2.28}]}, "magnetoresistance": {"about": "The rise of the resistivity in a field, in % and to no finer than 0.001, for equal paths. It depends only on the field times the path. A mean is over fields and currents along x, y and z. These values have no lab check.", "transverse_mean": {"r²SCAN": {"100 T nm": 2.9, "1000 T nm": 56.0}, "PBEsol": {"100 T nm": 3.0, "1000 T nm": 58.0}, "LAK": {"100 T nm": 2.9, "1000 T nm": 54.0}, "HSE06": {"100 T nm": 2.2, "1000 T nm": 44.0}, "r²SCAN with spin–orbit coupling": {"100 T nm": 2.7, "1000 T nm": 55.0}}, "longitudinal_mean": {"r²SCAN": {"100 T nm": 1.6, "1000 T nm": 27.0}, "PBEsol": {"100 T nm": 1.6, "1000 T nm": 28.0}, "LAK": {"100 T nm": 1.6, "1000 T nm": 26.0}, "HSE06": {"100 T nm": 1.1, "1000 T nm": 22.0}, "r²SCAN with spin–orbit coupling": {"100 T nm": 1.4, "1000 T nm": 27.0}}, "in_r²SCAN_at_100_T_nm": {"field along x": {"current along x": 2.1, "current along y": 4.5, "current along z": 1.2}, "field along y": {"current along x": 4.5, "current along y": 2.1, "current along z": 1.2}, "field along z": {"current along x": 2.9, "current along y": 2.9, "current along z": 0.43}}}, "Fermi_surface": {"r²SCAN": {"rho_lambda_1e-16_ohm_m2": {"along a": 24.6, "along c": 9.27, "mean": 15.9}, "mean_speed_1e5_m_s": 4.29, "ballistic_conductance_1e15_S_m2": {"(0001)": 0.629, "(10-10)": 0.332, "(11-20)": 0.335, "(10-11)": 0.479}}, "PBEsol": {"rho_lambda_1e-16_ohm_m2": {"along a": 24.2, "along c": 9.31, "mean": 15.8}, "mean_speed_1e5_m_s": 4.1, "ballistic_conductance_1e15_S_m2": {"(0001)": 0.63, "(10-10)": 0.339, "(11-20)": 0.341, "(10-11)": 0.482}}, "LAK": {"rho_lambda_1e-16_ohm_m2": {"along a": 24.3, "along c": 9.29, "mean": 15.8}, "mean_speed_1e5_m_s": 4.3, "ballistic_conductance_1e15_S_m2": {"(0001)": 0.628, "(10-10)": 0.334, "(11-20)": 0.337, "(10-11)": 0.482}}, "HSE06": {"rho_lambda_1e-16_ohm_m2": {"along a": 28.7, "along c": 9.66, "mean": 17.3}, "mean_speed_1e5_m_s": 6.11, "ballistic_conductance_1e15_S_m2": {"(0001)": 0.6, "(10-10)": 0.292, "(11-20)": 0.297, "(10-11)": 0.438}}, "r²SCAN with spin–orbit coupling": {"rho_lambda_1e-16_ohm_m2": {"along a": 24.9, "along c": 9.27, "mean": 15.9}, "mean_speed_1e5_m_s": 4.25, "ballistic_conductance_1e15_S_m2": {"(0001)": 0.629, "(10-10)": 0.329, "(11-20)": 0.332, "(10-11)": 0.477}}}, "at_0_K": {"Hall_coefficient_1e-10_m3_C": {"r²SCAN": {"equal_mean_free_paths": {"field along a": 0.438, "field along c": -0.945, "mean": -0.023}, "equal_relaxation_times": {"field along a": 2.46, "field along c": 1.92, "mean": 2.28}}}, "largest_change_of_a_component_with_finer_meshes_and_sheets_in_r²SCAN": {"equal_mean_free_paths": {"1e-10_m3_C": 0.01, "percent_of_the_largest_component": 1.1}, "equal_relaxation_times": {"1e-10_m3_C": 0.004, "percent_of_the_largest_component": 0.2}}}, "copper_calculated_likewise": {"Hall_coefficient_at_295_K_1e-10_m3_C": {"with_the_phonons'_scattering": {"r²SCAN": -0.399, "PBEsol": -0.389, "RPBE": -0.477}, "equal_mean_free_paths": {"r²SCAN": -0.357, "PBEsol": -0.358, "LAK": -0.35, "HSE06": -0.375}, "equal_relaxation_times": {"r²SCAN": -0.452, "PBEsol": -0.453, "LAK": -0.444, "HSE06": -0.472}}, "transverse_magnetoresistance_at_100_T_nm_percent": {"r²SCAN": 0.027, "PBEsol": 0.027, "LAK": 0.027, "HSE06": 0.028}}, "structure_in_r²SCAN": {"conventional_cell": {"lengths_A": [4.9443, 4.9443, 6.8858], "angles_deg": [90.0, 90.0, 120.0]}, "primitive_vectors_A": [[4.9443, 0.0, 0.0], [-2.4721, 4.2819, 0.0], [0.0, 0.0, 6.8858]], "fractional_sites": [["Y", 0.0, 0.0, 0.0], ["Y", 0.0, 0.0, 0.5], ["Ni", 0.3333, 0.6667, 0.0], ["Ni", 0.6667, 0.3333, 0.0], ["Ni", 0.5, 0.0, 0.2917], ["Ni", 0.0, 0.5, 0.2917], ["Ni", 0.5, 0.5, 0.2917], ["Ni", 0.0, 0.5, 0.7083], ["Ni", 0.5, 0.0, 0.7083], ["Ni", 0.5, 0.5, 0.7083], ["B", 0.3333, 0.6667, 0.5], ["B", 0.6667, 0.3333, 0.5]]}, "notes_on_the_results": {"doubts": ["In HSE06 the program warned of a possible lower state, with a gap or unpaired spins, though true metals can get that warning too. None was searched for.", "For a field along at least one axis, the Hall coefficient's sign depends on the scattering.", "In r²SCAN its bands' parts of the mean Hall coefficient for equal paths nearly cancel, so unequal scattering could change even its sign.", "In r²SCAN its ρλ differs 2.7-fold between directions, so a polycrystal's Hall coefficient can lie far from this mean.", "In r²SCAN, LAK and r²SCAN with spin–orbit coupling the Hall tensor's terms change sharply with energy, which our row of energies may not resolve, so at 295 K it may be 10% off or more."]}, "run_times": ["r²SCAN relaxation of the crystal, with a search for lower electronic states, in our DFT code (12 atoms): 57 s on 32 vCPUs (AMD EPYC).", "r²SCAN Fermi sheets at 295 K, with their orbits in a magnetic field, in our DFT code, in which at least one calculation stopped for want of memory: 202 s on 16 vCPUs (Intel Xeon).", "r²SCAN Fermi sheets at 295 K, with their orbits in a magnetic field, in our DFT code (12 atoms): 73 s on 16 vCPUs (AMD EPYC).", "r²SCAN Fermi sheets at 0 K, with their orbits in a magnetic field, in our DFT code, 2 runs (12 atoms): 28 to 113 s each on 16 vCPUs (AMD EPYC 9755, Intel Xeon).", "PBEsol Fermi sheets at 295 K, with their orbits in a magnetic field, in our DFT code, in which at least one calculation stopped for want of memory: 128 s on 16 vCPUs (AMD EPYC 9755).", "PBEsol Fermi sheets at 295 K, with their orbits in a magnetic field, in our DFT code (12 atoms): 38 s on 16 vCPUs (Intel Xeon).", "LAK Fermi sheets at 295 K, with their orbits in a magnetic field, in our DFT code, in which at least one calculation stopped for want of memory: 134 s on 16 vCPUs (AMD EPYC).", "LAK Fermi sheets at 295 K, with their orbits in a magnetic field, in our DFT code (12 atoms): 47 s on 16 vCPUs (Intel Xeon).", "HSE06 Fermi sheets at 295 K, with their orbits in a magnetic field, in our DFT code (12 atoms): 543 s on 16 vCPUs (Intel Xeon).", "r²SCAN with spin–orbit coupling Fermi sheets at 295 K, with their orbits in a magnetic field, in our DFT code, in which at least one calculation stopped for want of memory: 264 s on 16 vCPUs (Intel Xeon).", "r²SCAN with spin–orbit coupling Fermi sheets at 295 K, with their orbits in a magnetic field, in our DFT code (12 atoms): 54 s on 16 vCPUs (AMD EPYC).", "r²SCAN Fermi sheets at 295 K, for the sum over their triangles, in our DFT code (12 atoms): 291 s on 16 vCPUs (AMD EPYC 9755).", "PBEsol Fermi sheets at 295 K, for the sum over their triangles, in our DFT code (12 atoms): 244 s on 16 vCPUs (Intel Xeon).", "LAK Fermi sheets at 295 K, for the sum over their triangles, in our DFT code (12 atoms): 156 s on 16 vCPUs (AMD EPYC).", "r²SCAN with spin–orbit coupling Fermi sheets at 295 K, for the sum over their triangles, in our DFT code (12 atoms): 670 s on 16 vCPUs (AMD EPYC)."]}